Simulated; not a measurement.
{"material": "amorphous Sb₅₃Te₂₂S₁₈Se₇", "nominal_atomic_percent": {"S": 18.0, "Sb": 53.0, "Se": 7.0, "Te": 22.0}, "how_its_cells_were_made": "A learned potential (a NEP) cooled 6 melts of about 100 atoms (starting temperature 1200 K) at 0.7 to 2.1 K/ps, under 0.3 GPa, and another, PET-MAD, annealed them. VASP, in r²SCAN+rVV10 without spin, then relaxed each glass's atoms and volume at 0 K. The melts were cooled under a load, which was chosen to bring six trial glasses near their measured densities. So fast a quench leaves more disorder than a real glass has, and the composition may really crystallise or unmix.", "cell": "Number 6 of 6. One cell's values scatter about the glass's.", "atoms_in_the_cell": {"S": 18, "Sb": 54, "Se": 7, "Te": 22}, "structure": {"method": "A learned potential's quench, last relaxed in r²SCAN+rVV10 by our DFT code.", "cubic_cell_side_angstrom": 14.695, "positions_angstrom": {"S": [[2.1, 1.42, 0.79], [6.83, 7.98, 3.0], [11.11, 8.71, 9.22], [10.43, 0.95, 7.49], [8.95, 12.81, 1.46], [2.4, 1.78, 11.96], [4.91, 8.17, 9.43], [10.27, 3.58, 12.34], [4.25, 8.41, 5.43], [2.62, 12.16, 6.13], [5.6, 9.79, 12.56], [11.61, 12.84, 5.72], [11.1, 2.6, 1.97], [9.31, 11.99, 8.25], [2.26, 5.45, 5.26], [1.57, 1.94, 4.33], [13.29, 8.62, 12.8], [13.44, 4.11, 4.29]], "Sb": [[5.08, 10.46, 8.49], [0.56, 8.46, 14.33], [13.96, 3.6, 13.36], [9.86, 11.02, 6.05], [1.76, 5.06, 2.04], [0.49, 11.06, 1.43], [12.18, 2.39, 6.02], [11.24, 4.65, 3.31], [11.08, 5.91, 12.05], [0.03, 12.31, 5.66], [7.28, 1.27, 6.64], [1.54, 5.26, 13.87], [3.34, 6.78, 7.1], [2.19, 11.18, 8.62], [0.31, 13.55, 3.07], [14.42, 8.54, 10.56], [0.12, 7.77, 4.27], [4.89, 6.66, 3.79], [14.26, 6.0, 8.21], [4.95, 2.78, 5.82], [8.07, 12.59, 13.89], [10.12, 2.34, 9.9], [3.2, 14.5, 6.95], [9.19, 10.2, 10.0], [4.16, 1.6, 3.15], [0.29, 2.57, 2.35], [14.61, 2.99, 10.55], [0.9, 3.83, 6.53], [6.19, 11.55, 10.92], [7.84, 14.44, 4.23], [6.57, 1.92, 13.52], [5.8, 1.19, 10.83], [10.09, 9.62, 3.06], [0.65, 1.0, 13.57], [12.19, 13.28, 2.6], [14.51, 12.95, 11.62], [3.66, 3.3, 13.5], [7.61, 4.32, 12.22], [9.97, 6.68, 8.19], [12.75, 11.85, 13.74], [10.91, 5.91, 0.28], [2.18, 9.69, 3.45], [8.44, 14.67, 10.59], [3.94, 8.08, 11.68], [10.24, 8.71, 0.3], [4.62, 11.25, 0.61], [12.32, 9.59, 6.73], [6.31, 11.91, 4.62], [4.36, 13.58, 11.91], [7.6, 10.84, 2.25], [10.9, 0.92, 3.78], [8.89, 7.27, 4.21], [11.96, 13.78, 8.15], [7.54, 7.73, 14.55]], "Se": [[13.25, 9.87, 4.18], [4.26, 3.93, 2.01], [12.65, 4.07, 9.2], [12.45, 14.2, 0.16], [6.8, 1.37, 2.55], [2.25, 12.13, 14.54], [5.6, 13.67, 14.39]], "Te": [[10.56, 12.09, 11.75], [6.21, 5.27, 6.06], [5.81, 13.82, 7.86], [4.84, 4.97, 11.45], [1.39, 5.9, 10.4], [8.61, 7.42, 11.85], [3.55, 8.33, 1.4], [1.1, 8.63, 7.15], [8.15, 5.08, 0.61], [4.09, 12.63, 3.05], [14.32, 0.2, 6.89], [11.79, 6.91, 6.0], [7.8, 3.9, 9.33], [9.1, 0.48, 13.31], [7.99, 8.25, 6.79], [2.32, 13.96, 9.57], [3.22, 2.96, 8.09], [12.82, 0.55, 10.95], [9.71, 3.89, 5.65], [1.9, 10.19, 11.52], [13.55, 11.28, 9.55], [13.81, 6.94, 1.52]]}}, "density": {"method": "The volume that VASP's r²SCAN+rVV10 gave after the learned potential's quench.", "known_error": "It was about 4% under the measured density in 32 chalcogenide glasses and films.", "g_per_cm3": 5.5}, "thermal_conductivity": {"method": "Calculated by the harmonic theory of Allen and Feldman, in r²SCAN+rVV10 without spin, by our plane-wave PAW DFT code. That relaxed the cell's atoms again at its volume, to 0.003 eV/Å, and found its force constants by perturbation theory, at 300 eV and Γ. They were interpolated to 4×4×4 wavevectors. The long-ranged forces of the Born charges are left out in this cell, where the filled and empty levels at that k-point, which may be a defect's, lie within 0.5 eV, and the levels there are smeared by 0.05 eV. A mode's diffusivity sums its couplings to the others by the heat flux, and we gave that sum's delta function a Gaussian's standard deviation of 0.33 meV, which is four spacings of the lower half of the modes. The modes have Bose–Einstein statistics, and the structure is frozen at every temperature. Anharmonicity, the long free paths of sound waves, any electrons' heat and a film's interfaces are left out.", "known_error": "It usually reads low, and it failed its check on changes. For about 35 chalcogenide glasses and films at room temperature, it gave a median of about 0.75 of the measured value, and 0.6 to 1.15 for eight in ten. Most bulk selenides read about 0.7, as did Ge₂Sb₂Te₅, the best-measured film, while one laboratory's films and two Te-rich glasses mostly read high. It followed the changes among bulk Ge–Ga–Se glasses, but among like tellurides it did worse than assuming none. Other temperatures are unchecked, and many such glasses soften or crystallise below 600 K.", "cautions": ["Some of these results are doubtful; see the notes after them."], "at_300_k_w_per_m_k": 0.172, "along_x_y_and_z_at_300_k_w_per_m_k": [0.156, 0.189, 0.172], "by_temperature_w_per_m_k": {"100 K": 0.159, "150 K": 0.167, "200 K": 0.17, "250 K": 0.172, "300 K": 0.172, "400 K": 0.173, "500 K": 0.174, "600 K": 0.174}, "notes_on_the_results": {"cautions": ["In this cell, some interpolated modes away from Γ are imaginary, and are left out.", "In this cell, halving or doubling the Gaussian changes the value at 300 K by 11%.", "In this cell, halving or doubling the Gaussian changes the value at 100 K by 12%."]}}, "notes_on_the_results": {"remarks": ["2 of the 6 melts showed Bragg peaks at first, and ended amorphous only when cooled again, faster."]}, "run_times": ["r²SCAN+rVV10 relaxation, perturbation theory and Allen–Feldman sums in our DFT code (101 atoms): 875 s on 16 vCPUs (AMD EPYC)."]}